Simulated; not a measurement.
{"material": "amorphous Si₆₄Ge₃₁P₅ oxide", "nominal_atomic_percent": {"Ge": 10.25, "O": 66.94, "P": 1.65, "Si": 21.16}, "how_its_cells_were_made": "The learned potential PET-MAD-S 1.6 cooled 6 melts of about 100 atoms (starting temperature 4100 to 4400 K) at 91 to 96 K/ps, with its pressure corrected to DFT's, to 45% of their starting temperature, and then to 300 K in a few ps. VASP, in r²SCAN+rVV10 without spin, then relaxed each glass's atoms and volume at 0 K. Springs kept the hot anions from pairing. So fast a quench leaves more disorder than a real glass has, and the composition may really crystallise or unmix.", "cell": "Number 4 of 6. One cell's values scatter about the glass's.", "atoms_in_the_cell": {"Ge": 11, "O": 66, "Si": 22}, "structure": {"method": "A learned potential's quench, last relaxed in r²SCAN+rVV10 by our DFT code.", "cubic_cell_side_angstrom": 11.343, "positions_angstrom": {"Ge": [[8.23, 2.54, 3.15], [11.3, 7.72, 10.98], [6.45, 4.64, 4.43], [5.93, 10.88, 10.02], [9.37, 6.51, 1.5], [5.01, 2.76, 1.3], [10.58, 10.49, 4.42], [3.25, 0.25, 5.58], [0.09, 2.18, 10.74], [10.46, 10.73, 10.21], [4.48, 1.45, 8.03]], "O": [[0.19, 9.05, 4.73], [6.72, 5.59, 10.32], [9.68, 7.75, 0.31], [4.45, 0.18, 6.84], [8.41, 1.04, 2.34], [8.91, 2.55, 4.76], [6.46, 11.18, 0.31], [0.98, 7.58, 1.04], [9.7, 6.18, 8.14], [3.07, 5.27, 6.91], [8.84, 7.26, 5.86], [7.16, 9.78, 9.43], [6.52, 0.19, 4.52], [0.24, 3.09, 5.37], [0.31, 4.08, 2.98], [10.4, 10.62, 2.69], [5.52, 1.37, 2.2], [0.13, 0.49, 5.04], [6.95, 3.98, 5.98], [6.64, 3.26, 3.36], [9.17, 8.71, 7.99], [7.38, 10.31, 6.95], [3.05, 1.55, 9.02], [3.95, 0.64, 4.05], [7.96, 9.83, 1.99], [10.1, 5.18, 4.9], [6.41, 3.61, 0.67], [3.43, 8.19, 0.57], [3.9, 3.78, 2.2], [4.92, 5.37, 4.0], [9.62, 7.07, 3.15], [0.36, 6.46, 9.85], [2.26, 8.7, 3.04], [4.47, 9.92, 10.21], [9.48, 11.08, 0.27], [7.58, 1.39, 6.54], [3.5, 4.14, 9.37], [11.25, 1.75, 7.47], [2.21, 1.52, 6.13], [0.01, 9.24, 10.11], [7.58, 5.88, 4.11], [5.34, 5.43, 8.06], [2.95, 6.3, 2.39], [4.6, 3.03, 7.27], [0.84, 6.63, 7.26], [5.23, 5.84, 1.29], [0.13, 4.31, 8.18], [4.06, 2.26, 11.27], [10.52, 5.28, 0.94], [5.0, 7.41, 9.77], [9.1, 3.79, 2.35], [2.42, 7.58, 5.47], [1.38, 5.36, 4.94], [9.4, 11.06, 8.84], [0.43, 0.53, 10.37], [7.22, 7.05, 8.12], [6.01, 8.59, 0.58], [9.13, 3.37, 7.31], [10.91, 2.51, 1.01], [2.5, 10.08, 5.37], [8.98, 10.75, 5.06], [5.41, 10.2, 2.58], [1.56, 3.07, 10.66], [10.15, 2.7, 9.68], [5.82, 0.99, 9.08], [7.77, 5.91, 1.32]], "Si": [[0.6, 1.68, 6.01], [1.97, 6.2, 6.18], [2.42, 7.71, 1.75], [6.09, 6.41, 9.08], [10.6, 3.89, 1.78], [8.27, 10.01, 8.28], [9.06, 6.37, 4.52], [7.61, 11.33, 5.72], [8.13, 2.86, 6.16], [4.08, 4.46, 7.89], [3.04, 2.76, 10.12], [5.36, 0.28, 3.37], [6.55, 5.23, 0.54], [8.7, 7.26, 7.49], [10.48, 3.03, 8.13], [4.24, 5.34, 2.49], [1.83, 8.83, 4.61], [6.46, 9.93, 1.37], [4.69, 8.48, 10.95], [9.09, 10.99, 1.82], [11.27, 5.91, 8.38], [0.15, 4.44, 4.54]]}}, "density": {"method": "The volume that VASP's r²SCAN+rVV10 gave after the learned potential's quench.", "known_error": "It was 4% from the measured density (root mean square) in 45 oxide glasses and dense films.", "g_per_cm3": 2.81}, "thermal_conductivity": {"method": "Calculated by the harmonic theory of Allen and Feldman, in r²SCAN+rVV10 without spin, by our plane-wave PAW DFT code. That relaxed the cell's atoms again at its volume, to 0.003 eV/Å, and found its force constants by perturbation theory, at 500 eV and Γ. They were interpolated to 4×4×4 wavevectors, with the long-ranged forces of the Born charges. A mode's diffusivity sums its couplings to the others by the heat flux, and we gave that sum's delta function a Gaussian's standard deviation of 1.4 meV, which is four spacings of the lower half of the modes. The modes have Bose–Einstein statistics, and the structure is frozen at every temperature. Anharmonicity, the long free paths of sound waves, any electrons' heat and a film's interfaces are left out.", "known_error": "It usually reads low, and it failed its check on films. For about 55 bulk oxide glasses at room temperature, it gave a median 0.8 of the measured value, and 0.65 to 1.1 for eight in ten. About a quarter of those were measured as diffusivities, which we multiplied by our own heat capacities. For 19 oxide and nitride films the median was 0.8 too, but that range was 0.5 to 1.6, and it predicted the changes between one laboratory's films no better than assuming none. In–Zn and In–Ga–Zn oxides read 0.45 to 0.75, and no oxide of Hf or Zr could be checked. Other temperatures are nearly unchecked, and the cold values can be much lower still, as Si₃N₄'s was at 100 K.", "at_300_k_w_per_m_k": 0.792, "along_x_y_and_z_at_300_k_w_per_m_k": [0.759, 0.702, 0.916], "by_temperature_w_per_m_k": {"100 K": 0.453, "150 K": 0.596, "200 K": 0.685, "250 K": 0.747, "300 K": 0.792, "400 K": 0.855, "500 K": 0.895, "600 K": 0.922}}, "dielectric_response": {"method": "Perturbation theory in r²SCAN+rVV10 by our DFT code, on a shifted 2×2×2 mesh, with the ions' part from the harmonic modes at Γ. One soft mode can dominate that part in a cell.", "known_error": "These weren't themselves checked against measurements. In 356 oxide cells both constants were a median 2% above those of a method in VASP, whose static constant erred by about 25% against measured oxides. That one was 1.6 to 1.8 times too high for five of nine films with much La or Zr, and only 0.4 to 0.6 of the four highest measured constants, those of Nb₂O₅, SrTa₂O₆, LaLuO₃ and a bismuth borate.", "electronic_dielectric_constant": 2.34, "static_dielectric_constant": 4.42, "mean_born_charges_e": {"Ge": 3.22, "O": -1.63, "Si": 3.29}}, "run_times": ["r²SCAN+rVV10 relaxation, perturbation theory with a field and Allen–Feldman sums in our DFT code (99 atoms): 524 s on 16 vCPUs (AMD EPYC)."]}